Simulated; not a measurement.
{"formula": "Sc5Mg2Rh2In", "space_group": "P4/mbm", "property": "optical response and colour of a metal", "method": {"name": "r²SCAN", "program": "dft", "known_error": "In our tests on 21 metals, its reflectance near 633 nm missed the measured one by 4 percentage points in the median, but by 19 to 28 in copper, TiN and AuAl₂, and in an earlier test by 38 in VN."}, "notes": ["The spectrum is that of independent particles, without local fields or spin–orbit coupling. The free electrons' damping isn't calculated, but taken as 0.1 eV. The transitions between bands are smeared by 0.1 eV, and their lifetimes, which would smooth peaks and dips, are left out.", "A reflectance is a flat surface's at normal incidence, and the colour is that of its mirror reflection in daylight. They and ε are means over polarisations. The film is free-standing and has that mean ε, and the sunlight is AM1.5G. The sphere is far smaller than the wavelength, and a value for a range is a mean over photon energy.", "The lowest plasmon is taken as the first energy at which ε₁ rises through zero with an ε₂ under 2, or under 5 if that zero is sharp. The strongest peak of energy loss can lie far higher. Over 8 eV ε₁ often grazes zero, so the plasmon can be many eV wide, and another zero could have counted. Its energy hasn't been tested against measurement."], "structure": {"cell": {"a": 11.364, "c": 3.405}, "sites": [["Sc", "2c", 0, 0.5, 0.5], ["Sc", "8j", 0.0725, 0.21, 0.5], ["Mg", "4g", 0.1755, 0.6755, 0], ["Rh", "4g", 0.3735, 0.8735, 0], ["In", "2a", 0, 0, 0]], "relaxed_in": "r²SCAN", "starting_structure": "a calculated one from the Alexandria database"}, "values": {"unscreened_plasma_energy_of_free_electrons_eV": 2.78, "least_unscreened_plasma_energy_over_polarisations_eV": 2.42, "polarisation_of_plasmon_and_onset": "along c", "lowest_plasmon_eV": 12.23, "interband_onset_eV": null, "reflectance_percent": {"450 nm": 46, "550 nm": 50, "633 nm": 51, "650 nm": 51}, "permittivity_at_633_nm": {"ε1": -1.4, "ε2": 15}, "interband_ε2": {"0.5 eV": 92, "0.75 eV": 47, "1 eV": 31, "1.25 eV": 23, "1.5 eV": 17, "2 eV": 15, "3 eV": 11, "5 eV": 10}, "plasmonic_quality_−ε1/ε2_at_633_nm": 0.09, "colour_CIELAB": {"L*": 76, "a*": 1, "b*": 4, "C*": 4}, "sunlight_absorbed_by_an_opaque_piece_percent": 42, "daylight_through_a_10_nm_film_percent": 32, "width_of_hyperbolic_range_eV": 0.0, "absorption_of_a_small_sphere_in_water_um2_per_um3": {"400 to 700 nm": 20, "700 to 1350 nm": 7.0}, "mean_interband_ε2_from_800_to_2500_nm": 37}, "ground_state": {"method": "r²SCAN", "program": "dft", "energy_above_hull_meV_per_atom": 73, "magnetic_order": "none"}, "notes_on_the_results": {"notes": ["The free electrons' plasma energy is 2.78 eV (2.4 across c and 3.4 along c). The plasmon is given for light polarised along c, where the crystal conducts best. That polarisation's ε₁ first rises through zero at 4.09 eV, but with an ε₂ of 8.1 that is too damped to count as a plasmon. The lowest zero that is sharp, or has little loss, is the plasmon at 12.23 eV.", "Up to 8 eV, the mean ε₂ of the transitions between bands has a local peak of 10 at 4.9 eV. For light polarised along c, the ε₂ of the transitions between bands is already over 1 at 0.3 eV, the lowest energy that is looked at, so no onset is given. A clear window, in which it stays under 1 just above the plasmon, is looked for only where the plasmon lies under 5 eV.", "At 633 nm, depending on the polarisation, it reflects 50% across c and 52% along c, a contrast of 2 points.", "The absorption of a small sphere of it in water has no strong, clear peak between 0.5 and 5 eV, but rises to 51 μm² per μm³ by 5 eV. The sphere's plasmon needs ε₁ near −3.5 and a small ε₂.", "From 4.35 eV to 4.63 eV, ε₁ is negative for one polarisation and positive for another, and that is the widest of several such stretches. But to count as hyperbolic it has to be larger in size than ε₂ in both, and no such range is 0.05 eV wide. Within that stretch it comes nearest at 4.44 eV, where ε is 0.63 + 8.8i across c and −1.1 + 11i along c."]}, "run_times": {"this_property": ["r²SCAN single point with independent-particle optics (20 atoms, 144 k-points, 72-point k-mesh for the optics, 320 bands, k·p interpolation between the k-points): 3.7 min on 4 vCPUs (Intel Xeon)."]}}